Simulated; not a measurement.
{"compound": "C9H27Ge3P", "formula": "C9H27Ge3P", "g_per_mol": 384.2, "smiles": "[CH3][Ge]([CH3])([CH3])[P]([Ge]([CH3])([CH3])[CH3])[Ge]([CH3])([CH3])[CH3]", "crystal": "This packing is hypothetical. The start is the measured structure of C9H27PSi3 (at 102 K, Bruckmann and Krüger, 1995, doi:10.1107/S0108270194014356; COD 2003555), with its Si replaced by Ge. A real crystal of the compound, if there is one, may pack or join in another way, which would probably make it less volatile. As it's used here, it's in P2_1/c and is made of molecules, with 4 C9H27Ge3P in a primitive cell.", "method": "Plane-wave PAW DFT in VASP 6.6.1, at 520 eV, without spin–orbit coupling. rev-vdW-DF2 relaxed the crystal, with its cell and in its starting symmetry unless a mode at Γ proved clearly unstable, and the free molecule. r²SCAN-D4, r²SCAN+rVV10 and, in all but the dearest crystals, PBE0-D4 are single points on those structures. The compound is taken to stay this crystal and to evaporate whole: melting, other crystal forms, the loss of a ligand and decomposition weren't calculated, so a value doesn't show that it can be sublimed. Each molecule is in a cube that keeps it over 9 Å from its images, with a dipole correction. The crystal's k-mesh is 2×2×1 for its energies, in a primitive cell of 9.9×12.1×15.0 Å, and repeats over at least 10.5 Å for its relaxation. PBE0's exact exchange is cut off at 7 Å in both phases. No larger or smaller molecule was tried in the vapour. Every method shares rev-vdW-DF2's harmonic vibrations. The crystal has no thermal expansion or disorder, which overstates the entropy of sublimation and the pressure. The gas is ideal, with one conformer and any mirror image. Above its melting point the real pressure is the liquid's, which is lower. The vibrations come from finite differences, of 0.007 Å in the gas and 0.007 Å in the crystal, in a cell of 320 atoms at one k-point, with Phonopy and no dipole–dipole correction. Imaginary modes count as real, and none as under 8 cm⁻¹. By our own approximation, each group that can turn has a weak further spring, so that its entropy tends to a free rotor's and doesn't grow without limit.", "known_errors": ["In a check against measurements, rev-vdW-DF2 met our marks for enthalpies and temperatures, but missed our mark for changes between like compounds. They're mostly halides, carbonyls, cyclopentadienyls and β-diketonates, with no amide or alkoxide. Some vibrations, single points and gases' shapes were redone after its first scores.", "On 69 measured crystals the enthalpy's mean error was 13% in rev-vdW-DF2, 13% in r²SCAN-D4, 19% in r²SCAN+rVV10 and 11% in PBE0-D4, with biases of +8%, +3%, +17% and +3%. Part of that is the measurements', as two of one compound differ by 13% on average, in the 39 that have several. In rev-vdW-DF2 the change between 92 like pairs was off by 14 kJ/mol (81% of its mean size), with the right sign in 40 of the 53 changes of 10 kJ/mol or more.", "On 29, the kelvins at which a measured pressure is reached were off by 8%, 12%, 8% and 12%, in that order of methods, and the pressures by a mean 1.0, 1.6, 1.0 and 1.7 powers of ten. For the 16 metal-organics, hypothetical packings included, log10 of the calculated pressure over the measured one averaged +1.2, +1.9, +0.1 and +2.4, and 9 M(acac)3's entropies of sublimation were 12 to 20% too high, which r²SCAN+rVV10's high enthalpies offset.", "Hypothetical packings were off by 24% in 25 enthalpies and 15% in 6 temperatures, in rev-vdW-DF2. The worst temperature, ZrBr4's, was off by -44%.", "A second DFT program, our DFT code, repeated 44 early crystals' static energies on the same structures. It differed by a mean 1.5% in r²SCAN+rVV10, but was always lower in rev-vdW-DF2: by 4 to 7% for compounds with carbon, and by up to 18% for halides.", "In small crystals, 680 eV (six tested) or finer grids (five) moved the static energies by 0.6% at most. Another 3 Å on the least vacuum and the mesh's least repeat (eleven) moved them by up to 0.3%, or 2% in SbI3. A larger cell for the vibrations moved six crystals' entropies by up to 1.6%, and their lowest optical modes by up to 7%, but in 39 whose first cell had forces of over 0.04 eV/Å it moved the entropy by up to 6%, and in 17 of those a low mode by 10 to 58%. ", "For a random 30 early molecules of over 35 atoms, a longer search of the gas's shapes, from another seed, gained at most 0.6 kJ/mol (0.3% of the static energy). "], "spin": {"net_unpaired_electrons": "0", "about": "No other spin of the crystal's own molecule was calculated."}, "sublimation": [{"change": "C9H27Ge3P, crystal → C9H27Ge3P, gas", "static_energy_kJ_per_mol": {"rev-vdW-DF2": 92.1, "r²SCAN-D4": 81.7, "r²SCAN+rVV10": 90.6, "PBE0-D4": 85.3, "range": "10.4 kJ/mol, 12% of their mean size"}, "enthalpy_at_298_K_kJ_per_mol": {"rev-vdW-DF2": 88.5, "r²SCAN-D4": 78.0, "r²SCAN+rVV10": 86.9, "PBE0-D4": 81.6, "range": "10.5 kJ/mol, 13% of their mean size"}, "entropy_at_298_K_and_1_bar_J_per_mol_K": 209, "zero_point_change_kJ_per_mol": -1.9}], "vapour_pressure_over_the_crystal": {"°C": [0, 25, 50, 100], "log10_Pa": {"r²SCAN-D4": [2.2, 3.3, 5.0], "r²SCAN+rVV10": [-0.7, 0.7, 1.9, 3.7], "PBE0-D4": [0.3, 2.7, 4.5]}, "K_at_which_it_is_133_Pa_(1_Torr)": {"rev-vdW-DF2": 335, "r²SCAN-D4": 296, "r²SCAN+rVV10": 330, "PBE0-D4": 309, "range": "39 K, 12% of their mean size"}}, "parts_of_the_first_static_energy_kJ_per_mol": {"parting_the_rigid_molecules_in_rev-vdW-DF2": 94.4, "their_relaxing_in_the_gas_in_rev-vdW-DF2": -2.3, "the_D4_term_of_r²SCAN-D4": 60.2, "the_D4_term_of_PBE0-D4": 98.5}, "in_rev-vdW-DF2": {"mean_bonds_Å": {"relaxed_crystal": {"Ge–P": 2.333, "Ge–C": 1.97}, "gas": {"Ge–P": 2.337, "Ge–C": 1.971}}, "crystal": {"density_g_per_cm3": 1.548, "short_contacts_between_molecules_Å": {"H···H": 2.26, "P···H": 3.0, "C···H": 2.92}, "lowest_optical_modes_at_Γ_cm-1": "16 20 28 30 31 33 38 40 40 42 43 43", "space_group": "P2_1/c", "hall_symbol": "-P 2ybc", "cell_Å_and_degrees": [9.941, 14.991, 12.175, 90.0, 114.669, 90.0], "fractional_sites": "Ge 0.5372 0.7958 0.9781; Ge 0.9339 0.8421 0.1115; Ge 0.8025 0.6110 0.0686; P 0.7577 0.7491 0.9712; C 0.4568 0.8906 0.8558; C 0.3978 0.6950 0.9259; C 0.5492 0.8395 0.1343; C 0.9740 0.8220 0.2822; C 0.8655 0.9657 0.0663; C 0.1198 0.8254 0.0921; C 0.7457 0.5958 0.2045; C 0.0159 0.5865 0.1261; C 0.6912 0.5236 0.9424; H 0.3499 0.9135 0.8524; H 0.4388 0.8646 0.7662; H 0.5329 0.9478 0.8769; H 0.2882 0.7181 0.9158; H 0.4344 0.6410 0.9929; H 0.3886 0.6689 0.8386; H 0.4362 0.8557 0.1237; H 0.5969 0.7888 0.2056; H 0.6171 0.9002 0.1625; H 0.0587 0.8698 0.3390; H 0.8735 0.8300 0.2978; H 0.0167 0.7541 0.3099; H 0.7672 0.9794 0.0835; H 0.9536 0.0129 0.1195; H 0.8367 0.9765 0.9697; H 0.0998 0.8340 0.9968; H 0.1659 0.7586 0.1222; H 0.2012 0.8756 0.1466; H 0.7722 0.5267 0.2381; H 0.8051 0.6426 0.2786; H 0.6262 0.6062 0.1752; H 0.0524 0.6006 0.0541; H 0.0807 0.6279 0.2052; H 0.0382 0.5158 0.1520; H 0.5713 0.5323 0.9136; H 0.7162 0.5320 0.8632; H 0.7223 0.4555 0.9778"}, "gas": {"C9H27Ge3P": {"search": "The learned potential OrbMol-v2 relaxed 24 shaken starts, with any groups turned, and no other isomer tried. DFT relaxed the shape that it has in the crystal's start, and the potential's lowest. They ended within 0.3 kJ/mol.", "dipole_D": 1.19, "symmetry_within_0.3_Å": {"symmetry_number": 3, "is_chiral": true}, "lowest_modes_cm-1": "53 53 67 75 75 90 110 112 112 123 125 125", "structure_Å": "Ge -1.040 1.712 -0.620; Ge -0.768 -1.191 1.546; Ge 1.813 -0.516 -0.919; P 0.517 0.568 0.696; C -1.976 2.967 0.574; C -0.067 2.777 -1.962; C -2.389 0.615 -1.551; C -1.317 -2.586 0.264; C -2.386 -0.440 2.384; C 0.302 -2.038 2.965; C 2.708 -2.057 -0.078; C 3.208 0.757 -1.473; C 0.870 -1.146 -2.534; H -2.675 3.583 -0.012; H -1.249 3.625 1.069; H -2.543 2.427 1.345; H -0.774 3.455 -2.464; H 0.400 2.135 -2.722; H 0.715 3.379 -1.477; H -3.033 1.282 -2.145; H -1.914 -0.110 -2.224; H -3.019 0.074 -0.831; H -1.931 -3.329 0.797; H -1.911 -2.159 -0.555; H -0.441 -3.097 -0.158; H -3.077 -0.037 1.631; H -2.903 -1.235 2.943; H -2.115 0.363 3.083; H 0.580 -1.290 3.721; H 1.220 -2.480 2.554; H -0.288 -2.832 3.448; H 3.456 -2.463 -0.776; H 3.218 -1.744 0.843; H 1.990 -2.853 0.166; H 2.767 1.640 -1.955; H 3.783 1.086 -0.596; H 3.892 0.270 -2.185; H 0.072 -1.854 -2.276; H 0.434 -0.302 -3.087; H 1.596 -1.653 -3.188"}}}, "run_times": ["r²SCAN single point on a molecule, to choose its spin, in VASP (40 atoms): 110 s on 16 vCPUs (AMD EPYC).", "rev-vdW-DF2 relaxation of a crystal and its cell in VASP (160 atoms): 1,536 s on 16 vCPUs (AMD EPYC).", "rev-vdW-DF2 force constants of a crystal by finite differences in VASP, 18 runs (320 atoms): 2,121 to 5,170 s each on 32 vCPUs (AMD EPYC, Intel Xeon).", "phonons and free energies from the force constants, in Phonopy (160 atoms): 6 s on 4 vCPUs (AMD EPYC).", "single points on a crystal, up to r²SCAN+rVV10, in VASP (160 atoms): 1,001 s on 16 vCPUs (Intel Xeon).", "single points on a crystal, up to PBE0, in VASP (160 atoms): 5,450 s on 16 vCPUs (Intel Xeon).", "rev-vdW-DF2 single point on a molecule in its crystal's shape, in VASP (40 atoms): 118 s on 16 vCPUs (AMD EPYC).", "a search of a molecule's shapes, with the learned potential OrbMol-v2 (40 atoms): 49 s on 8 vCPUs (AMD EPYC).", "rev-vdW-DF2 relaxation of a molecule in VASP, 2 runs (40 atoms): 253 to 362 s each on 16 vCPUs (AMD EPYC).", "rev-vdW-DF2 force constants of a molecule by finite differences in VASP, 2 runs (40 atoms): 1,861 to 1,976 s each on 16 vCPUs (AMD EPYC).", "single points on a molecule, up to r²SCAN+rVV10, in VASP (40 atoms): 268 s on 16 vCPUs (Intel Xeon).", "single points on a molecule, up to PBE0, in VASP (40 atoms): 309 s on 16 vCPUs (Intel Xeon)."]}